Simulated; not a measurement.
{"formula": "Mg2CdS3", "space_group": "Fdd2", "property": "point defect", "of": {"defect": "F on S's site", "site": ["S", "16b", 0.0077, 0.0814, 0.8751]}, "method": {"name": "r²SCAN supercell at one k-point, searched from several starting structures in PBEsol, corrected for its size, and set against HSE06's band edges", "program": "VASP 6.6.1, with our DFT code for the band edges and the permittivity, and pydefect 0.10.1 for the correction"}, "notes": ["The remaining notes are on the crystal's structure and ground state.", "The gap in r²SCAN is typically 20 to 30% too narrow, by our tests."], "caution": "Some of these results are doubtful; see the notes after them.", "values": {"host_band_gap_eV": 3.57, "stable_charges": null, "transition_levels": [{"charges": "+1/0", "above_valence_band_eV": null, "below_conduction_band_eV": null}, {"charges": "0/-1", "above_valence_band_eV": null, "below_conduction_band_eV": null}], "formation_energy_with_fermi_level_at_valence_band_top_eV": {"+1": -0.85, "0": null, "-1": 4.39}, "formation_energy_with_fermi_level_in_mid_gap_eV": null, "growth_for_these_energies": {"favours_the_defect": "most", "chemical_potentials_from_elements_at_0_K_eV": {"F": -4.89, "S": -1.62}, "in_equilibrium_with": ["the phases into which the crystal would decompose, in its place", "elemental Cd", "solid CdS from the Materials Project", "solid MgS from the Materials Project", "solid MgF₂ from the Materials Project"]}, "unpaired_electrons": {"+1": 0, "0": 1, "-1": 0}}, "structure": {"cell": {"a": 8.102, "b": 24.308, "c": 11.464}, "sites": [["Mg", "8a", 0, 0, 0], ["Mg", "8a", 0, 0, 0.4994], ["Mg", "16b", 0.0008, 0.166, 0.4989], ["Cd", "16b", 0.0007, 0.3319, 0.4992], ["S", "16b", 0.0003, 0.2464, 0.3703], ["S", "16b", 0.0077, 0.0814, 0.8751], ["S", "16b", 0.0073, 0.4171, 0.8775]], "relaxed_in": "r²SCAN", "starting_structure": "a calculated one from the Alexandria database"}, "ground_state": {"method": "r²SCAN", "program": "our DFT code", "energy_above_hull_meV_per_atom": 21, "magnetic_order": "none"}, "notes_on_the_results": {"notes": ["Charges from +1 to −1 were calculated, in a supercell of 72 atoms whose images lie 11.5 Å apart. There, at one mean-value k-point, away from Γ, VASP relaxed 14 defect structures with PBEsol, and then, with r²SCAN, the best at each charge that the defect held. A relaxation stops, often at its first step in the second functional, once it is predicted to gain under 4 meV more in the first or 8 meV in the second, and that gain is counted. One that runs out of steps may have up to 50 meV left. The size correction (after Kumagai and Oba) uses a static permittivity of 7.0 to 7.1 by axis. Of three sites it is on the one that is lowest at a charge of +1, by 0.18 and 0.19 eV in PBEsol. Its other charges were started only there, and on another site its levels may differ.", "Aligned by the mean electrostatic potential, HSE06's valence-band top lies 0.42 eV below r²SCAN's, and its conduction-band bottom 0.08 eV above r²SCAN's, whose gap is 3.08 eV with the supercell's settings. Unless it is said below, a deep level stays put while those edges move, so its depth changes by that edge's shift.", "The charges' crossing (+1/−1) lies 2.62 eV above the valence-band top.", "At a charge of +1, it has 2 Mg at 1.94 Å, where S had 2 Mg at 2.44 Å and 2 Cd at 2.54 Å (of which 2 Cd are now 3.56 to 3.60 Å away), and lies 0.7 Å off the site. At a charge of −1, it has 2 Mg at 1.89 Å, where S had 2 Mg at 2.44 Å and 2 Cd at 2.54 Å (of which 2 Cd are now 3.18 to 3.23 Å away), and lies 1.4 Å off the site. At a charge of 0 the defect has the localised electron. It is shared by two Cd, which close from 5.04 to 3.35 Å and hold 23% and 22% of its orbital.", "These energies put the crystal 21 meV per atom above its competing phases of other formulas, which is within the functional's error, so it is taken as level with them, which narrows the chemical potentials' range or fixes them.", "The following capture's numbers are only for information, and aren't settled, since the energy of one of its two charges isn't. At a charge of 0 the defect can capture a hole from the valence-band top, which frees 2.42 eV. The atoms then move, by 13.8 amu^½ Å in mass-weighted distance, and give 1.39 eV to phonons, so the emission peaks at 1.03 eV. Of that relaxation, 0.14 eV is the correction for the cell's size, mostly for the ions' polarisation beyond it. The motion and its forces are only those within the cell. By the forces that set off that motion, the phonons' mean energy is 19 meV, and so the Huang–Rhys factor is 71. That makes the band 0.39 eV wide at half its height in the cold, and 0.64 eV at 300 K. The two states' parabolas cross 0.19 eV up, which is the classical barrier to capture without light. Any error in HSE06's gap passes into these energies.", "At a charge of 0 the electron is loosely trapped. In our tests such ones came out up to 1.1 eV deeper than in HSE06, so that charge's energy and levels aren't settled. That charge may be the lowest in mid-gap, so the energy there isn't settled.", "These numbers aren't settled, and are only for information. The charges that came out stable are +1, 0 and −1. With the Fermi level at the valence-band top, the formation energy came out at 1.56 eV at a charge of 0. A localised carrier's energy is from an orbital of the distorted cell without it, and moves with its band edge from r²SCAN to HSE06. Counted from the valence-band top, the runs put the level (+1/0) at 2.42 eV and the level (0/−1) at 2.82 eV. In mid-gap the formation energy came out at 0.93 eV.", "F₂ is taken as no richer than at 1000 K and 1 bar, and all else is at 0 K. With the Fermi level less than 0.85 eV above the valence-band top its energy is below zero, so it would form until it had pushed the Fermi level back.", "Only the nearest neighbours are listed, so longer bonds may be left out. HSE06 often makes so wide a gap too narrow, by a few tenths of an eV or, in the widest, by over 2 eV, so levels may lie further from one edge or both than is given, and one just inside the true gap may be missed. The edges' error also passes into the formation energies of charged states, and of those with a shallow or localised carrier."], "on_the_method": {"known_error": "Twenty donors' levels were 0.15 eV from measured ones on average, but the seven deeper than 0.1 eV were 0.4 off and the worst 1.4; formation energies were 0.5 eV off for Schottky and Frenkel pairs, nearly all in halides, and a like calculation of neutral oxygen vacancies was 0.8 eV off."}}, "run_times": {"this_property": ["Our DFT code, r²SCAN single point (24 atoms, 25 k-points): 18 s on 4 vCPUs (Intel Xeon 6975P-C).", "Our DFT code, HSE06 single point (24 atoms, 15 k-points): 1.9 min on 16 vCPUs (Intel Xeon).", "Our DFT code, r²SCAN single point with band energies (24 atoms, 32 k-points, bands at 4 k-points): 29 s on 4 vCPUs (Intel Xeon 6975P-C).", "Our DFT code, r²SCAN DFPT Γ-point phonons, permittivity and Born charges with their ground state (24 atoms, 25 k-points, further k-points of its own for the field's response): 98 s on 16 vCPUs (AMD EPYC).", "pydefect, finite-size charge corrections, 16 runs: 2 to 3 s each on 4 vCPUs (AMD EPYC), summing to 35 s.", "Its runs, timed or not, include those on the perfect crystal, and any on an element, but not those behind its hull of competing phases."]}}